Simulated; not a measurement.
{"formula": "SrTiO3", "space_group": "Imma", "property": "electronic permittivity and Born charges", "method": {"name": "HSE06 perturbation theory, with the ions held, on the structure from r²SCAN", "program": "dft", "known_error": "In our tests of HSE06 on 19 crystals without moments, the electronic permittivity was typically 2% from the measured one, and at worst 35% too low."}, "notes": ["The indices and the reflectance, at normal incidence, hold well below the gap and above the vibrations, and the polarisability is by Clausius and Mossotti's relation. A single permittivity is a mean over directions, and the single index and the reflectance follow from the mean electronic permittivity. The principal indices are listed lowest first, and the birefringence is their spread.", "Tensors have x along a and y in the plane of a and b, and a Born tensor is that of the atom at its site's listed position, with a row for each direction of the field. An element's sites are numbered in the structure's order.", "The remaining notes are on the crystal's structure and ground state.", "The gap in r²SCAN is typically 20 to 30% too narrow, by our tests."], "caution": "Some of these results are doubtful; see the notes after them.", "values": {"electronic_permittivity": 5.08, "refractive_index": 2.25, "principal_refractive_indices": [2.253, 2.254, 2.256], "birefringence": 0.003, "reflectance_below_the_gap": 0.149, "electronic_polarisability_Å3_per_formula_unit": 8.2, "electronic_permittivity_tensor": [[5.08, 0, 0], [0, 5.08, 0], [0, 0, 5.09]], "born_charges_e": [{"site": "Sr", "mean": 2.52, "tensor": [[2.52, 0, 0], [0, 2.51, 0], [0, 0, 2.53]]}, {"site": "Ti", "mean": 6.88, "tensor": [[6.86, 0, 0], [0, 6.88, 0.19], [0, -0.2, 6.89]]}, {"site": "O1", "mean": -3.13, "tensor": [[-1.93, 0, 0], [0, -5.51, 0], [0, 0, -1.96]]}, {"site": "O2", "mean": -3.13, "tensor": [[-3.73, 0, -1.79], [0, -1.94, 0], [-1.78, 0, -3.73]]}]}, "measured": ["The measured electronic permittivity is 5.1, for light of 0.9 eV, at 300 K, by ellipsometry, on a single crystal, for the crystal whose published structure has space group Pm-3m (Rössle et al., arXiv:1309.1245, 2013).", "The measured refractive index is 2.264, for light of 2,000 nm, by minimum deviation in a prism, on a single crystal, for the crystal whose published structure has space group Pm-3m (Bond, Journal of Applied Physics, 1965).", "An index that is measured with visible or near-infrared light lies above its long-wavelength limit, and the more so the nearer the light is to the gap.", "Measured on SrTiO3 (perovskite, Pm-3m): electronic permittivity 5.2.", "Measured on SrTiO3 (Pm-3m): electronic permittivity 5.8 (powder, infrared reflectivity fit).", "Measured on SrTiO3 (cubic, Pm-3m): refractive index 2.41 (mean index).", "Measured on SrTiO3 (cubic perovskite, Pm-3m): refractive index 2.38 (at 633 nm, 298 K).", "Measured on SrTiO3 (cubic, Pm-3m): refractive index 2.4082 (at 589 nm).", "Measured on SrTiO3 (phase not stated): size of the birefringence 0.0024 (single crystal, fully 18O-substituted, approximate low-temperature maximum, under 1.40 kV/cm along [110], rotating analyzer).", "Measured on SrTiO3 (phase not stated): size of the birefringence 0.001 (single crystal, 99% 18O-substituted, ferroelectric, approximate low-temperature maximum, zero field, rotating analyzer)."], "structure": {"cell": {"a": 5.522, "b": 7.805, "c": 5.53}, "sites": [["Sr", "4e", 0, 0.25, 0.5003], ["Ti", "4a", 0, 0, 0], ["O", "4e", 0, 0.25, 0.0228], ["O", "8g", 0.25, 0.5115, 0.25]], "relaxed_in": "r²SCAN", "starting_structure": "a calculated one from the Open Quantum Materials Database"}, "ground_state": {"method": "r²SCAN", "program": "dft", "energy_above_hull_meV_per_atom": 0, "magnetic_order": "none"}, "notes_on_the_results": {"notes": ["The structure's stability wasn't tested in HSE06. In r²SCAN a vibration at Γ is imaginary, at 91i cm⁻¹.", "The remaining notes are on the crystal's structure and ground state.", "The crystal's relaxation began in space group Pnma with 20 atoms in the primitive cell, and ended within 0.03 Å of the higher symmetry of space group Imma."]}, "run_times": {"this_property": ["HSE06 single point (10 atoms, 48 k-points): 11 s on 16 vCPUs (AMD EPYC).", "HSE06 DFPT permittivity and Born charges with their ground state, 2 runs (10 atoms): 6.4 min (48 k-points) and 11 min (5×5×5 k-mesh, 6×6×6 k-mesh for the field's response in a reduced basis, 640-point k-mesh for the sum of the electric susceptibility, 3×3×3 k-mesh for the exact exchange in that response) on 16 vCPUs (AMD EPYC).", "Together these used 4.8 vCPU-hours."]}}